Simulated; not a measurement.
{"material": "amorphous Hf₀.₇Ga₀.₃O₁.₅₉N₀.₁₈ on GaN", "family": "amorphous insulators on GaN and silicon carbide", "design": {"channel": "GaN", "host": "Hf", "guest": "Ga", "share": 0.3, "nitrogen": 0.1}, "what": "band alignment of amorphous Hf₀.₇Ga₀.₃O₁.₅₉N₀.₁₈ on GaN(0001)", "method": "The line-up is the mean of 10 stacks in r²SCAN, and the insulator's edges are the median of 6 vibrating cells in dielectric-dependent PBE0. All were quenched with the learned potential PET-MAD. The channel's edges are HSE06's, with spin–orbit coupling. The code is our DFT code, but for the channel's lattice and spin–orbit shift and the permittivity, which are VASP's. The interfaces are abrupt, with no interlayer. A stack has a gap if r²SCAN gives it over 0.3 eV at its one k-point. The others are averaged in, and the barriers are unsound if they are the majority. The optical permittivity is from r²SCAN in VASP.", "check_against_measurements": {"summary": "Barriers for holes were compared with 18 photoemission values from three groups, mostly of simple oxides on GaN. A change of insulator within one group's values was 0.63 eV off, against 1.03 eV for predicting no change, but among the metal oxides alone it was hardly better than predicting no change. Barriers for electrons failed the same check (1.6 eV off, no better than no change), and oxynitrides, the interface's own dipole and the other properties are unchecked.", "properties": {"barrier for holes": {"bar": "missed, with an error in a change of 0.63 eV, where 0.5 was allowed and predicting no change gives 1.03", "least_change_taken_as_resolved": "0.65 eV"}}, "failed": {"barrier for electrons": "an error in a change of 1.63 eV, against a bar of 0.50 and 1.60 for predicting no change"}}, "known_limit": "Against 12 measured cases on GaN and SiC, ten of this method's conduction edges were within about 0.8 eV, as often high as low. MgO's was about 3 eV too low, and that of an oxide of Al and Ti 1.5 eV too high. So a change in the barrier for electrons between insulators was no better than predicting none.", "caveats": ["By our own rule, a cell is partly crystallised if its cations' strongest Bragg peak is over half a perfect crystal's. Glassy ones have 0.15 to 0.4 of it, and some lie between.", "The hybrid's gaps of these glasses can miss those of real films by about 2 eV either way. Silica's is 9.9 eV against a measured 8.9 (Afanas'ev and Stesmans, 2000), and MgO's barriers on GaN are 2.3 eV for holes and 0.1 for electrons, against a measured 1.2 and 2.8 (Supardan and colleagues, 2019)."], "against_photoemission": "This very pair wasn't compared. In the check's HfO₂ on GaN, the barrier for holes is 0.31 eV above the median of 2 series of measurements (whose values span 1.3 eV). Nitrogen moves the valence edge, and this design may miss by another amount.", "percent_of_stacks_with_a_gap": 100.0, "channel_gap_ev": 3.154, "values": {"electron_barrier_ev": 1.581, "hole_barrier_ev": 0.417, "insulator_gap_ev": 5.151, "density_g_cm3": 8.145, "optical_permittivity": 4.224}, "standard_errors_of_sampling": {"electron_barrier_ev": 0.077, "hole_barrier_ev": 0.087, "insulator_gap_ev": 0.058, "density_g_cm3": 0.107, "optical_permittivity": 0.054}, "partly_crystallised_but_counted_with_the_rest": {"stacks": "0 of 10", "cells_of_the_glass": "0 of 6"}, "definitions": "The barrier for holes is the channel's valence edge less the insulator's, and that for electrons is the insulator's conduction edge less the channel's. By our own rule, the glass's valence edge passes over one filled level for every 20 anions, which in oxides usually puts it 0.2 to 0.7 eV under the highest, and with nitrogen can put it further. Its conduction edge passes over up to as many empty levels that are spread over fewer than ten atoms.", "run_times": ["r²SCAN and HSE06 on the channel's crystal in our DFT code (4 atoms): 11 s on 16 vCPUs (Intel Xeon).", "melt, quench and vibrations of the glass with PET-MAD, 6 runs (102 atoms): 1,981 to 2,552 s each on 4 vCPUs (AMD EPYC).", "r²SCAN relaxation of the glass in our DFT code, 6 runs (102 atoms): 230 to 634 s each on 16 vCPUs (AMD EPYC, Intel Xeon).", "levels of the glass in our DFT code, once with HSE06 and twice with dielectric-dependent PBE0, 6 runs (102 atoms): 392 to 996 s each on 16 vCPUs (AMD EPYC, Intel Xeon).", "melt and quench of the insulator on the channel with PET-MAD, 10 runs (287 atoms): 788 to 1,872 s each on 16 vCPUs (AMD EPYC, Intel Xeon).", "r²SCAN relaxation of the stack in our DFT code, 10 runs (377 atoms): 470 to 1,149 s each on 16 vCPUs (AMD EPYC, Intel Xeon)."]}